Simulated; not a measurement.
{"formula": "PtRuO4", "space_group": "Cmmm", "property": "Mössbauer parameters", "of": {"nucleus": "99Ru"}, "method": {"name": "r²SCAN", "program": "dft", "known_error": "In our tests its isomer shifts missed 11 measured ones by 0.06 mm/s on average, of a range of 1.9."}, "notes": ["The parameters are for atoms at rest. Velocities are for the γ ray of 89.4 keV. The coupling is eQVzz, for the excited level's tabulated quadrupole moment Q of +231 mb (Stone, IAEA, INDC(NDS)-0833, 2021).", "The hyperfine field rests on the calculated magnetic order, leaves out its orbital and dipolar parts, which can be as large, and isn't given as a value. In our tests on two oxides, with parallel spins, it was 0.9 and 2.9 times the measured one.", "The isomer shift is against Ru metal, from the density at the nucleus by a straight line that is fitted to the measured shifts of 11 sites. Four of those are complex ions, which we calculated in salts of our own choice. We haven't compared this nucleus's calculated couplings with measured ones.", "Spin–orbit coupling is left out, which can move the gradients at and beside Pt. In our tests it moved some heavy elements' by next to nothing, and Bi's in Bi₂Se₃ by over half.", "The gradients are those of the magnetic state, whose order, uneven filling of the orbitals or slight distortion can give a site a gradient or an asymmetry that the structure's symmetry forbids.", "The gradient at Ru depends on how its open d shell is filled, which spin–orbit coupling, left out here, can change. In our tests on four salts of Fe with nearly degenerate d orbitals, the splittings were mostly 1.6 to 3 times too large.", "The remaining notes are on the crystal's structure and ground state.", "The ground state's two gaps alone don't show whether spin–orbit coupling has inverted the bands.", "Without a U, r²SCAN can turn an insulating oxide or halide with moments into a metal.", "The magnetic orders were compared without spin–orbit coupling, which is strong on Ru, and can change which is lowest.", "r²SCAN can give a metal moments that are too large, or that the real one lacks, and can choose the wrong order."], "structure": {"cell": {"a": 6.423, "b": 6.388, "c": 3.136}, "sites": [["Pt", "2a", 0, 0, 0], ["Ru", "2c", 0.5, 0, 0.5], ["O", "4h", 0.1944, 0, 0.5], ["O", "4i", 0, 0.3114, 0]], "relaxed_in": "r²SCAN", "starting_structure": "a calculated one from the Open Quantum Materials Database"}, "values": {"sites": {"Ru": {"isomer_shift_mm_per_s": -0.25, "quadrupole_coupling_mm_per_s": 1.12, "Vzz_1e21_V_per_m2": 14.5, "asymmetry": 0.15, "Vzz_axis": "along a (towards a neighbouring O)", "contact_hyperfine_field_T": null}}}, "ground_state": {"method": "r²SCAN", "program": "dft", "energy_above_hull_meV_per_atom": 7, "magnetic_order": "antiferromagnetic"}, "notes_on_the_results": {"notes": ["At Ru the calculation gives a contact hyperfine field of size 30.3 T.", "By Löwdin's projections, Ru's d orbitals hold 6.22 electrons, and dxy + dx²−y² − (dxz + dyz)/2 − dz² is +0.46, with z along the axis of Vzz. These counts move charge from anions to cations, so they compare only between sites with like neighbours, and to about 0.03 electron. A positive imbalance makes Vzz more positive, but uneven p orbitals, which aren't counted, often outweigh it.", "The remaining notes are on the crystal's structure and ground state.", "The crystal lies 7 meV per atom above another structure of this formula, one from Alexandria in space group I4_1md."]}, "run_times": {"this_property": ["r²SCAN single point with electric field gradients, 2 runs (12 atoms, spin-polarised): 27 s (9×9×9 k-mesh) and 40 s (1,372 k-points) on 16 vCPUs (AMD EPYC).", "r²SCAN single point (12 atoms, 9×9×9 k-mesh, spin-polarised): 33 s on 16 vCPUs (AMD EPYC).", "Together these used 27 vCPU-minutes."]}}